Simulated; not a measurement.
{"formula": "Co3Ni", "space_group": "Pm-3m", "property": "orbital make-up of the electronic states", "method": {"name": "r²SCAN, with Löwdin's projections of the states", "program": "our DFT code", "known_error": "In our tests on 61 crystals, our DFT code and VASP agreed within 0.05 eV on a centre and 1 point on a share nine times in ten, but another choice of orbitals often changes a share by 10 to 60% of itself, and typically moves a centre by 0.1 eV, or by 0.3 for an early metal's d and 0.7 for a metal's p."}, "notes": ["Our DFT code projects the states on free atoms' orbitals, made orthogonal by Löwdin's method, and our own script averages over energy, so counts and shares are approximate.", "A shell's centre is the mean energy of the middle 80% of its filled states, over all its element's atoms, and its marks are the means around their 10% and 90% points. Its count includes its share of the bonds, so a formally empty shell has one too.", "Energies are from the Fermi level, and states are counted down to −12 eV. A shell may have gaps between its marks, so its centre is a mean and needn't be a level. Weight in a distant band can pull a mark far out, and the centre too.", "Densities of states are of both spins, and are converged to about 5%, except beside narrow peaks and in dips. Those at the Fermi level are averaged over about 0.1 eV, so beside a steep edge they take in its tail.", "The rest of the states lies in shells that aren't named, such as most elements' outer s, or in no orbital, as between the atoms. Most metals' empty p shells aren't projected on, so their neighbours' counts and shares take in part of that weight.", "The remaining notes are on the crystal's structure and ground state.", "r²SCAN puts the magnetic metals Cr, Fe and Co too low in energy beside many of their compounds, so one that has been made can seem unstable, most of all where that element is among its competing phases.", "r²SCAN can give a metal moments that are too large, or that the real one lacks, and can choose the wrong order."], "caution": "The crystal's structure or ground state is in some doubt; see the notes after the results.", "structure": {"cell": {"a": 3.498}, "sites": [["Co", "3c", 0, 0.5, 0.5], ["Ni", "1a", 0, 0, 0]], "relaxed_in": "r²SCAN", "starting_structure": "a calculated one from the Materials Project"}, "values": {"filled_shells": {"Co 3d": {"electrons_per_atom": 7.7, "centre_eV": -3.03, "lower_mark_eV": -5.1, "upper_mark_eV": -1.0}, "Ni 3d": {"electrons_per_atom": 8.8, "centre_eV": -2.33, "lower_mark_eV": -4.4, "upper_mark_eV": -0.9}}, "states_at_the_fermi_level_per_eV_per_atom": 0.73, "mean_states_per_eV_per_atom_in_ranges_from_the_fermi_level": {"−1.5 to 0 eV": 1.13, "−0.3 to 0 eV": 0.74, "0 to 0.3 eV": 0.82, "0 to 1.5 eV": 1.12}, "shares_at_the_fermi_level_percent": {"Co 3d": 67, "Ni 3d": 20, "the rest": 13}, "states_at_the_fermi_level_per_eV_per_atom_of_its_element": {"Co 3d": 0.65, "Ni 3d": 0.6}}, "ground_state": {"method": "r²SCAN", "program": "our DFT code", "energy_above_hull_meV_per_atom": 14, "magnetic_order": "ferromagnetic"}, "notes_on_the_results": {"notes": ["Within 1.5 eV of the Fermi level the density of states, per eV and atom and averaged over about 0.1 eV, is highest (2.55) at the lower end of that range. Within 1.5 eV of the Fermi level it is lowest (0.42) at the upper end of that range.", "The remaining notes are on the crystal's structure and ground state.", "The crystal lies 14 meV per atom above another structure of this formula, one from the Materials Project in space group P6_3/mmc."]}, "run_times": {"this_property": ["Our DFT code, r²SCAN single point with density of states (4 atoms, 10×10×10 k-mesh, 19×19×19 k-mesh for the density of states, spin-polarised): 26 s on 4 vCPUs (AMD EPYC)."]}}